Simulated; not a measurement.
{"formula": "CsErZnTe3", "space_group": "Cmcm", "property": "the gap in a hybrid that is tuned to an exact condition in this crystal", "method": {"name": "an optimally tuned hybrid, starting from the crystal as relaxed in r²SCAN+rVV10", "program": "Our DFT code; Quantum ESPRESSO 7.5 and the patched development version 8.0dev_s227 for the tuning; Wannier90 4.0.3", "run_in": "an optimally tuned hybrid", "in_general": "It is a PBE-based variant of Wing et al.'s hybrid (arXiv:2012.03278). Exact exchange has a share 1/ε∞ at long range. At short range it is tuned until removing an electron from a valence Wannier function costs its level's depth. Elements beyond Ni bring spin–orbit coupling. On 16 simple solids' measured cells, ours missed measured gaps by 0.13 eV on average, 0.4 at worst, allowing for omitted zero-point motion. Quantum ESPRESSO gives the energies, Wannier90 the function, pydefect the images' term and our DFT code the bands. Our own scripts find the share and the function's level and spread, and take spin–orbit coupling and off-mesh edges from a simpler hybrid.", "caveats": ["With r²SCAN's permittivity in place of a hybrid's, this version's gaps lay 0.1 eV under the published method's on average in 16 solids, and 0.3 eV under at most.", "Our PAW files hold the 4f electrons of Er in the core, as those of a trivalent ion, so its 4f moments and levels are left out unless a method treats that shell by name."]}, "notes": ["The crystal as relaxed in r²SCAN+rVV10 was calculated, with no atom moved, in a hybrid based on PBE whose share of exact exchange changes smoothly with the distance between electrons, from one value to another, and is half-way at 1.3 Å. That distance, set by a range parameter of 0.2 per bohr, is held fixed. Quantum ESPRESSO and Wannier90 tuned the share, and our DFT code gave the bands.", "The share at short range was tuned on a Wannier function of the topmost isolated valence bands (9 per formula unit), the one whose mean level was highest in a first trial. Its centre is at Te, and its spread is 3.21 Å².", "The 4f electrons of Er are held in the core, so this is the gap between the other bands, and any 4f level inside it is missed. The hybrid's stated error wasn't measured on such crystals."], "values": {"band_gap_by_the_optimally_tuned_hybrid_in_eV": 2.64, "excess_of_the_least_direct_gap_over_the_band_gap_by_the_optimally_tuned_hybrid_in_eV": 0.04, "tuned_share_of_exact_exchange_at_short_range_in_%": 38, "spread_of_the_Wannier_function_that_it's_tuned_on_in_Å²": 3.21}, "structure": {"cell": {"a": 4.353, "b": 16.746, "c": 11.537}, "sites": [["Cs", "4c", 0, 0.2552, 0.25], ["Er", "4a", 0, 0, 0], ["Zn", "4c", 0, 0.5402, 0.25], ["Te", "4c", 0, 0.942, 0.25], ["Te", "8f", 0, 0.3779, 0.5555]], "relaxed_in": "r²SCAN+rVV10", "starting_structure": "a measured one from the Crystallography Open Database"}, "notes_on_the_results": {"notes": ["At long range the share is 16.4%, the inverse of the electronic permittivity, which by perturbation theory in r²SCAN is 6.10, the mean of the principal values 4.79, 6.73 and 6.77.", "In exact theory, taking an electron out of the highest filled level costs just that level's depth. A solid's bands are too spread out to show whether a hybrid obeys this, so it is asked of the function. In a cell of 36 atoms, with 0.32 eV added for the hole's periodic images, taking the electron out cost 0.15 eV more than the depth at a share of 27%, and 0.03 eV more than the depth at a share of 36%. A straight line through those gives the tuned share, 38.0%. An error of a tenth in the images' term would move that by 2.4 points.", "Band gap in the tuned hybrid, without spin–orbit coupling: 2.64 eV, indirect, from Γ to the zone-boundary point k = (0, 1, 0). The least direct gap is 2.68 eV, at Γ. Here k is in the reciprocal axes of the conventional cell.", "Our DFT code can't include spin–orbit coupling with that core, and with Te present the coupling may narrow the gap by some tenths of an eV or more."]}, "run_times": {"this_calculation": ["Our DFT code, r²SCAN DFPT permittivity and Born charges with their ground state (12 atoms, 48 k-points, 768-point k-mesh for the field's response in a reduced basis): 6.8 min on 16 vCPUs (AMD EPYC).", "pydefect, image-charge correction: 2 s on 4 vCPUs (AMD EPYC).", "Our DFT code, PBE-based global hybrid single point with band energies (12 atoms, 24 k-points, bands at 3 k-points): 2.6 min on 16 vCPUs (AMD EPYC).", "Our DFT code, range-separated hybrid single point (12 atoms, 24 k-points): 1.8 min on 16 vCPUs (AMD EPYC)."]}}